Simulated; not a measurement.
{"formula": "C26H38Ge2N4", "space_group": "P-1", "property": "effective masses", "method": {"name": "r²SCAN+rVV10 without spin–orbit coupling or phonons, as the bare bands' conductivity masses, averaged over each edge's carriers at 300 K", "program": "The DFT code and BoltzTraP2 26.3.1", "known_error": "We have no test on crystals of molecules, whose masses depend strongly on the functional, and whose real carriers often hop as small polarons."}, "notes": ["A carrier's mass is the harmonic mean over directions.", "The distance to the next band is the least at one k-point, among the states within 0.1 eV of the edge.", "Values are capped at 50 mₑ. A heavier mass is only rough, and the interpolation's noise can make it far too light.", "Coordinates of k are in the reciprocal axes of the conventional cell.", "The remaining notes are on the crystal's structure and ground state.", "In a crystal of molecules, the gap in r²SCAN+rVV10 was typically 35 to 45% narrower than by G₀W₀ in our tests."], "values": {"electron_mass_mₑ": 2.1, "electron_masses_by_direction_mₑ": {"at 4° from [110]": 1.0, "along [1−10]": 2.5, "normal to the ab plane": "over 50"}, "electron_density_of_states_mass_mₑ": 2.4, "effective_density_of_conduction_states_at_300_K_per_cm3": 9.4e+19, "conduction_bottom_at": "zone-boundary point k = (0.5, −0.5, 0)", "distance_to_the_next_conduction_band_eV": 0.03, "hole_mass_mₑ": 3.0, "hole_masses_by_direction_mₑ": {"at 5° from a": 1.5, "at 5° from b": 2.9, "normal to the ab plane": "over 50"}, "hole_density_of_states_mass_mₑ": 3.0, "effective_density_of_valence_states_at_300_K_per_cm3": 1.3e+20, "valence_top_at": "zone-boundary point k = (0, 0.5, 0)", "distance_to_the_next_valence_band_eV": 0.02}, "structure": {"cell": {"a": 5.765, "b": 6.193, "c": 18.232, "alpha": 98.64, "beta": 91.24, "gamma": 99.88}, "sites": [["N", "2i", 0.0379, 0.0924, 0.3807], ["N", "2i", 0.1039, 0.1411, 0.7427], ["H", "2i", 0.0282, 0.4814, 0.5824], ["H", "2i", 0.0773, 0.8249, 0.838], ["H", "2i", 0.1045, 0.1524, 0.4962], ["H", "2i", 0.1189, 0.4969, 0.2152], ["H", "2i", 0.1078, 0.8827, 0.936], ["H", "2i", 0.1828, 0.6587, 0.1091], ["H", "2i", 0.2093, 0.8929, 0.0632], ["H", "2i", 0.2094, 0.4371, 0.8163], ["H", "2i", 0.2244, 0.6552, 0.5338], ["H", "2i", 0.2001, 0.2796, 1.002], ["H", "2i", 0.2397, 0.9288, 0.1614], ["H", "2i", 0.22, 0.5018, 0.9505], ["H", "2i", 0.296, 0.3239, 0.4461], ["H", "2i", 0.3577, 0.9353, 0.8823], ["H", "2i", 0.4053, 0.2491, 0.8114], ["H", "2i", 0.4087, 0.9771, 0.4534], ["H", "2i", 0.4439, 0.3382, 0.9468], ["H", "2i", 0.4397, 0.4077, 0.2901], ["H", "2i", 0.4079, 0.3493, 0.5925], ["Ge", "2i", 0.2018, 0.8931, 0.6885], ["C", "2i", 0.0394, 0.5772, 0.5363], ["C", "2i", 0.0752, 0.7856, 0.2921], ["C", "2i", 0.1112, 0.2445, 0.449], ["C", "2i", 0.1216, 0.1756, 0.8833], ["C", "2i", 0.143, 0.8261, 0.1125], ["C", "2i", 0.1567, 0.9196, 0.3612], ["C", "2i", 0.1695, 0.9411, 0.8849], ["C", "2i", 0.1782, 0.6008, 0.2676], ["C", "2i", 0.2179, 0.2603, 0.8124], ["C", "2i", 0.2539, 0.3329, 0.9494], ["C", "2i", 0.3436, 0.8708, 0.4019], ["C", "2i", 0.3611, 0.5514, 0.3097], ["C", "2i", 0.4455, 0.687, 0.3761]], "relaxed_in": "r²SCAN+rVV10", "starting_structure": "a measured one from the Crystallography Open Database"}, "ground_state": {"method": "r²SCAN+rVV10", "program": "dft", "energy_above_hull_meV_per_atom": 110, "magnetic_order": "none"}, "notes_on_the_results": {"notes": ["Electrons, whose edge lies at the zone-boundary point k = (0.5, −0.5, 0): 1.00 mₑ at 4° from [110], 2.51 along [1−10] and 130 normal to the ab plane, with a harmonic mean of 2.13. Their density-of-states mass, with all bands and valleys, is 2.41 mₑ. At the edge's own wavevector, the next band lies 0.08 eV higher. Among the states within 0.1 eV of the edge, that vertical distance falls to about 0.03 eV.", "Holes, whose edge lies at the zone-boundary point k = (0, 0.5, 0): 1.54 mₑ at 5° from a, 2.87 at 5° from b and 280 normal to the ab plane, with a harmonic mean of 3.00. Their density-of-states mass, with all bands and valleys, is 2.99 mₑ. At the edge's own wavevector, the next band lies 0.05 eV lower. Among the states within 0.1 eV of the edge, that vertical distance falls to about 0.02 eV."]}, "run_times": {"this_property": ["r²SCAN+rVV10 single point with band energies, 5 runs (70 atoms, 16 k-points): from 32 s (bands at 162 k-points) to 2.4 min (bands at 286 k-points) on 16 vCPUs (Intel Xeon), summing to 5.9 min.", "BoltzTraP2, band interpolation and Boltzmann transport (70 atoms, 4 bands, 458 irreducible k-points): 3 s on 4 vCPUs (AMD EPYC).", "Together these used 95 vCPU-minutes."]}}